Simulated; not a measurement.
{"material": "amorphous C₅₄H₃₇Si₉ at 2.378 g/cm³", "family": "covalent amorphous films", "design": {"base": "C", "second": "H", "second_percent": 37, "third": "Si", "third_percent": 9, "fourth": null, "fourth_percent": 0, "packing": 97}, "nominal_atomic_percent": {"C": 54.0, "H": 37.0, "Si": 9.0}, "method": "One cell of this glass, which learned potentials quenched from the melt and DFT then relaxed. One cell's values scatter about the glass's. Springs hindered gas molecules from forming while it was hot, and where there is Si they also hinder any O from bonding to C or H. The density is an input. So fast a quench leaves far more dangling bonds than a real film has, and the composition may really crystallise or unmix. VASP then calculated the cells in r²SCAN+rVV10 at one k-point, without spin. A cell counts as relaxed if no force is over 0.15 eV/Å. A learned potential proposes how the ions follow a strain or a field, and directions in which it slides are pinned. That can leave one cell's modulus a fifth too high. The moduli are Voigt's averages, an upper bound. Neighbours are counted within 0.4 Å of the sum of their covalent radii but not across four-membered rings, and their means are over the atoms other than hydrogen. The mean bond length averages each kind of bond's median, and leaves out bonds to hydrogen. The formation energy is from the elements' crystals and molecules, whose runs had their own cutoff and k-meshes, with no correction. The electrons' responses are plain r²SCAN's. The spectrum is of independent electrons on a finer mesh, with the empty bands raised by HSE06's shift. The index is at 633 nm, from ε∞ in a finite field, with that spectrum's dispersion. A defect's absorption can pull a cell's index below √ε∞.", "check_against_measurements": {"summary": "Against measurements on deposited films, at their measured densities, this method's mean error, and its root-mean-square error in a change, were: Young's modulus 15% high and 31% (9 cases, and 4 with no value); index 31% high and 76% (10 cases, and 7 with no value); dielectric constant κ 4% low and 23% (13 cases, and 1 with no value). Over amorphous materials of all sorts, they were 1% high and 2% for 50 bond lengths, and 1% high and 13% for 53 coordination numbers. The index did no better than predicting no change. No formation energy or thermal conductivity was compared.", "properties": {"Young's modulus": {"bar": "missed, with an error in a change of 31%, against a bar of 22% and 143% for predicting no change", "least_change_taken_as_resolved": "37%"}, "dielectric constant κ": {"bar": "missed, with an error in a change of 23%, against a bar of 15% and 40% for predicting no change", "least_change_taken_as_resolved": "27%"}, "mean bond length": {"bar": "missed, with an error in a change of 2.7% among films, against a bar of 2% and 22% for predicting no change", "least_change_taken_as_resolved": "4%"}, "mean coordination number": {"bar": "missed, with an error in a change of 13% (15% among films), against a bar of 10% and 69% for predicting no change", "least_change_taken_as_resolved": "17%"}}, "failed": {"refractive index": "an error in a change of 76%, against a bar of 3.5% and 18% for predicting no change"}}, "atoms_in_the_cell": {"C": 73, "H": 50, "Si": 12}, "density_g_per_cm3": 2.378, "youngs_modulus_gpa": 224.118, "mean_coordination": 3.741, "mean_bond_length_angstrom": 1.64, "formation_energy_ev_per_atom": 0.258, "pressure_gpa": 16.055, "bulk_modulus_gpa": 173.426, "shear_modulus_gpa": 87.232, "hse06_gap_between_levels_at_gamma_ev": 0.573, "failures": ["It gave no response to a field. Its ε∞ was very uneven or far too large, as a level in the gap can make it, and is left out."], "structure_from_the_learned_potential": {"cubic_cell_side_angstrom": 9.593, "positions_angstrom": {"C": [[3.408, 1.419, 9.591], [1.424, 1.09, 5.998], [6.08, 1.613, 1.083], [2.411, 5.997, 5.199], [0.549, 2.867, 4.584], [0.673, 6.432, 6.737], [1.752, 2.017, 4.872], [5.258, 5.297, 6.222], [3.232, 5.336, 4.357], [3.175, 3.896, 3.944], [3.916, 0.628, 5.72], [0.656, 6.542, 2.834], [4.425, 6.126, 4.11], [5.256, 6.297, 5.134], [4.767, 6.649, 2.717], [5.522, 8.877, 7.392], [8.551, 0.838, 4.573], [2.959, 2.925, 5.146], [6.315, 7.332, 4.987], [5.034, 9.219, 5.992], [1.456, 6.103, 9.356], [8.991, 6.385, 7.282], [7.212, 7.335, 6.18], [5.33, 1.351, 3.478], [6.06, 4.926, 0.872], [0.711, 3.546, 3.231], [6.438, 4.121, 9.291], [6.235, 1.86, 2.41], [6.279, 3.421, 4.673], [8.75, 6.957, 8.504], [0.959, 1.165, 0.531], [7.593, 2.308, 2.886], [6.223, 6.497, 2.619], [0.133, 8.008, 0.972], [1.263, 4.659, 9.023], [7.864, 6.025, 6.497], [4.442, 8.639, 8.514], [5.645, 8.703, 4.892], [6.838, 5.814, 1.604], [3.99, 5.812, 1.762], [2.456, 2.572, 1.881], [9.061, 7.082, 2.111], [6.695, 7.936, 7.431], [8.354, 0.93, 3.107], [2.632, 0.268, 6.436], [5.099, 3.571, 8.79], [6.296, 4.179, 5.999], [0.5, 1.698, 7.074], [7.101, 6.822, 3.762], [5.48, 2.139, 4.784], [4.677, 4.791, 1.147], [8.372, 2.865, 1.773], [7.619, 4.717, 6.361], [8.212, 7.707, 3.243], [0.307, 7.131, 9.361], [4.208, 3.662, 0.38], [8.724, 2.361, 6.514], [2.175, 3.707, 2.825], [7.638, 1.415, 7.075], [8.317, 5.833, 1.579], [2.716, 8.914, 2.975], [3.39, 2.669, 0.744], [2.19, 0.493, 0.107], [7.338, 7.459, 8.713], [8.76, 2.295, 4.994], [4.215, 2.127, 5.626], [8.636, 3.794, 6.96], [4.303, 7.18, 8.913], [1.11, 5.774, 5.649], [7.69, 3.09, 4.19], [5.645, 9.382, 3.58], [1.108, 2.263, 1.31], [0.112, 2.951, 2.005]], "H": [[5.909, 0.272, 7.707], [1.257, 7.334, 3.224], [2.782, 1.684, 2.424], [2.261, 4.594, 2.21], [5.186, 2.573, 8.376], [4.139, 3.681, 3.488], [8.572, 5.035, 2.271], [4.468, 2.504, 6.612], [8.515, 2.254, 8.976], [9.309, 0.943, 2.592], [2.489, 8.849, 6.011], [0.676, 3.663, 5.3], [3.603, 1.641, 8.53], [0.998, 2.337, 7.803], [3.674, 0.387, 4.695], [6.969, 4.717, 8.551], [6.984, 1.842, 7.826], [7.6, 0.509, 4.982], [5.894, 4.082, 3.889], [2.49, 8.222, 3.776], [6.114, 3.426, 6.761], [6.782, 6.578, 9.084], [2.593, 0.317, 3.353], [1.946, 1.441, 3.977], [6.128, 1.525, 5.381], [8.708, 5.469, 0.641], [6.993, 0.982, 6.342], [0.398, 5.16, 5.138], [8.887, 7.94, 4.052], [0.872, 8.226, 4.861], [4.265, 4.869, 6.313], [0.268, 4.514, 3.35], [4.139, 6.571, 8.017], [0.029, 4.217, 6.874], [8.084, 7.935, 5.825], [7.531, 5.872, 4.106], [8.466, 3.798, 8.028], [1.724, 4.358, 8.081], [2.857, 6.9, 5.623], [7.691, 0.526, 0.376], [4.314, 1.463, 3.1], [1.262, 5.895, 2.221], [8.129, 4.061, 3.971], [1.692, 4.039, 0.195], [5.52, 5.757, 7.171], [0.216, 4.403, 8.975], [4.671, 4.208, 8.022], [2.647, 3.536, 6.0], [5.2, 6.781, 9.373], [0.299, 6.018, 3.695]], "Si": [[7.278, 9.13, 2.667], [2.967, 6.739, 0.579], [2.725, 9.209, 8.137], [8.971, 0.196, 7.559], [4.883, 0.215, 0.448], [4.447, 8.555, 2.42], [1.627, 7.315, 7.96], [9.182, 0.03, 0.2], [1.953, 8.61, 1.338], [6.893, 8.68, 0.498], [0.222, 9.386, 5.457], [7.442, 2.642, 0.295]]}}, "structure_relaxed_by_dft": {"cubic_cell_side_angstrom": 9.593, "positions_angstrom": {"C": [[3.385, 1.433, 9.581], [1.414, 1.074, 5.988], [6.058, 1.6, 1.144], [2.439, 6.022, 5.162], [0.551, 2.858, 4.584], [0.719, 6.454, 6.736], [1.755, 2.0, 4.863], [5.261, 5.317, 6.22], [3.259, 5.333, 4.35], [3.186, 3.886, 3.948], [3.905, 0.611, 5.732], [0.615, 6.572, 2.918], [4.453, 6.124, 4.085], [5.278, 6.306, 5.114], [4.799, 6.648, 2.7], [5.484, 8.835, 7.394], [8.51, 0.848, 4.569], [2.954, 2.909, 5.153], [6.344, 7.346, 4.97], [5.012, 9.184, 5.989], [1.493, 6.023, 9.368], [9.018, 6.397, 7.265], [7.224, 7.325, 6.18], [5.324, 1.377, 3.52], [6.107, 4.919, 0.834], [0.716, 3.549, 3.237], [6.479, 4.08, 9.276], [6.214, 1.924, 2.454], [6.277, 3.43, 4.703], [8.754, 6.932, 8.482], [0.954, 1.147, 0.562], [7.584, 2.368, 2.906], [6.263, 6.462, 2.621], [0.199, 7.965, 0.971], [1.285, 4.596, 8.982], [7.896, 6.019, 6.469], [4.475, 8.65, 8.561], [5.665, 8.71, 4.894], [6.879, 5.777, 1.613], [4.045, 5.768, 1.764], [2.461, 2.593, 1.863], [9.08, 7.085, 2.09], [6.638, 7.852, 7.44], [8.324, 0.955, 3.105], [2.615, 0.241, 6.444], [5.133, 3.531, 8.775], [6.296, 4.194, 6.015], [0.53, 1.735, 7.071], [7.143, 6.861, 3.736], [5.484, 2.141, 4.832], [4.724, 4.762, 1.13], [8.387, 2.848, 1.776], [7.627, 4.718, 6.371], [8.183, 7.785, 3.126], [0.352, 7.112, 9.337], [4.231, 3.662, 0.355], [8.747, 2.364, 6.504], [2.183, 3.718, 2.823], [7.667, 1.409, 7.078], [8.357, 5.814, 1.569], [2.694, 8.906, 3.02], [3.389, 2.687, 0.73], [2.192, 0.478, 0.131], [7.318, 7.38, 8.713], [8.756, 2.297, 4.994], [4.206, 2.114, 5.66], [8.645, 3.791, 6.969], [4.415, 7.207, 9.061], [1.152, 5.779, 5.664], [7.692, 3.129, 4.212], [5.643, 9.414, 3.584], [1.107, 2.277, 1.296], [0.121, 2.967, 2.002]], "H": [[5.915, 0.242, 7.639], [1.188, 7.383, 3.319], [2.778, 1.692, 2.391], [2.251, 4.619, 2.213], [5.215, 2.51, 8.403], [4.15, 3.657, 3.498], [8.654, 5.028, 2.257], [4.44, 2.489, 6.656], [8.441, 2.118, 8.956], [9.295, 0.941, 2.613], [2.472, 8.813, 6.028], [0.677, 3.645, 5.316], [3.519, 1.676, 8.512], [1.043, 2.419, 7.752], [3.658, 0.386, 4.702], [7.031, 4.644, 8.529], [6.97, 1.881, 7.757], [7.547, 0.532, 4.961], [5.873, 4.089, 3.922], [2.464, 8.248, 3.851], [6.099, 3.447, 6.781], [6.782, 6.532, 9.178], [2.543, 0.326, 3.344], [1.945, 1.426, 3.965], [6.131, 1.534, 5.442], [8.729, 5.466, 0.611], [7.061, 0.905, 6.351], [0.444, 5.156, 5.153], [8.848, 8.129, 3.91], [0.79, 8.248, 4.849], [4.261, 4.896, 6.317], [0.279, 4.525, 3.358], [4.445, 6.499, 8.227], [0.032, 4.23, 6.868], [8.097, 7.99, 5.9], [7.649, 5.952, 4.097], [8.497, 3.761, 8.042], [1.677, 4.356, 7.987], [2.857, 6.968, 5.517], [6.604, 0.289, 9.008], [4.296, 1.508, 3.172], [1.271, 5.908, 2.369], [8.124, 4.114, 4.022], [1.777, 3.94, 0.085], [5.524, 5.79, 7.165], [0.233, 4.336, 9.0], [4.722, 4.145, 7.974], [2.624, 3.524, 6.004], [5.284, 6.988, 0.077], [0.19, 6.076, 3.775]], "Si": [[7.215, 9.215, 2.558], [2.993, 6.678, 0.59], [2.731, 9.19, 8.161], [9.05, 0.275, 7.651], [4.821, 0.283, 0.495], [4.425, 8.574, 2.457], [1.672, 7.268, 8.001], [9.158, 9.592, 0.299], [1.97, 8.569, 1.365], [7.064, 8.818, 0.332], [0.153, 9.391, 5.495], [7.428, 2.555, 0.309]]}}, "run_times": ["melt and quenches on learned NEPs in LAMMPS, and an anneal on PET-MAD-S 1.6, 6 runs (135 to 136 atoms): 7,006 to 9,777 s each on 4 vCPUs (AMD EPYC, Intel Xeon).", "r²SCAN+rVV10 relaxation in VASP, 6 runs (135 to 136 atoms): 385 to 1,160 s each on 16 vCPUs (AMD EPYC, Intel Xeon).", "r²SCAN response to a field in VASP, with no result, 2 runs: 42 to 51 s each on 16 vCPUs (AMD EPYC).", "r²SCAN+rVV10 elastic constants in VASP, 6 runs (135 to 136 atoms): 593 to 1,182 s each on 16 vCPUs (AMD EPYC).", "HSE06 levels in VASP, 4 runs (135 to 136 atoms): 80 to 510 s each on 16 vCPUs (AMD EPYC).", "r²SCAN optical spectrum in VASP, 4 runs (135 to 136 atoms): 229 to 574 s each on 16 vCPUs (AMD EPYC, Intel Xeon).", "r²SCAN response to a field in VASP, 2 runs (135 atoms): 1,158 to 1,357 s each on 16 vCPUs (AMD EPYC).", "r²SCAN+rVV10 force constants in VASP (135 atoms): 762 s on 16 vCPUs (AMD EPYC).", "r²SCAN+rVV10 force constants in VASP, with no result: 362 s on 16 vCPUs (AMD EPYC)."]}